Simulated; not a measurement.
{"formula": "Sr2Ag2Au4Al", "space_group": "I4/mmm", "property": "optical response and colour of a metal", "method": {"name": "r²SCAN", "program": "dft", "known_error": "In our tests on 21 metals, its reflectance near 633 nm missed the measured one by 4 percentage points in the median, but by 19 to 28 in copper, TiN and AuAl₂, and in an earlier test by 38 in VN."}, "notes": ["The spectrum is that of independent particles, without local fields or spin–orbit coupling. The free electrons' damping isn't calculated, but taken as 0.1 eV. The transitions between bands are smeared by 0.1 eV, and their lifetimes, which would smooth peaks and dips, are left out.", "A reflectance is a flat surface's at normal incidence, and the colour is that of its mirror reflection in daylight. They and ε are means over polarisations. The film is free-standing and has that mean ε, and the sunlight is AM1.5G. The sphere is far smaller than the wavelength, and a value for a range is a mean over photon energy. The dip is the lowest clear local minimum from 390 to 750 nm, and its place is only rough.", "r²SCAN puts the filled d bands of Ag and Au too high, so any transitions from them begin too low, in a true metal by some tenths of an eV.", "The lowest plasmon is taken as the first energy at which ε₁ rises through zero with an ε₂ under 2, or under 5 if that zero is sharp. The strongest peak of energy loss can lie far higher. Over 8 eV ε₁ often grazes zero, so the plasmon can be many eV wide, and another zero could have counted. Its energy hasn't been tested against measurement."], "values": {"unscreened_plasma_energy_of_free_electrons_eV": 5.92, "least_unscreened_plasma_energy_over_polarisations_eV": 5.45, "polarisation_of_plasmon_and_onset": "across c", "lowest_plasmon_eV": 9.93, "interband_onset_eV": null, "reflectance_percent": {"450 nm": 72, "550 nm": 64, "633 nm": 61, "650 nm": 62}, "permittivity_at_633_nm": {"ε1": -8.8, "ε2": 14}, "dip_in_reflectance": {"wavelength_nm": 630, "reflectance_percent": 61}, "interband_ε2": {"0.5 eV": 28, "0.75 eV": 40, "1 eV": 34, "1.25 eV": 22, "1.5 eV": 17, "2 eV": 14, "3 eV": 4.1, "5 eV": 4.1}, "plasmonic_quality_−ε1/ε2_at_633_nm": 0.62, "colour_CIELAB": {"L*": 84, "a*": 0, "b*": -6, "C*": 6}, "sunlight_absorbed_by_an_opaque_piece_percent": 28, "daylight_through_a_10_nm_film_percent": 31, "width_of_hyperbolic_range_eV": 0.0, "absorption_of_a_small_sphere_in_water_um2_per_um3": {"400 to 700 nm": 22, "700 to 1350 nm": 4.9}, "mean_interband_ε2_from_800_to_2500_nm": 29}, "structure": {"cell": {"a": 6.693, "c": 9.004}, "sites": [["Sr", "4d", 0, 0.5, 0.25], ["Ag", "4e", 0, 0, 0.2921], ["Au", "8h", 0.2707, 0.2707, 0], ["Al", "2a", 0, 0, 0]], "relaxed_in": "r²SCAN", "starting_structure": "a calculated one from the Alexandria database"}, "ground_state": {"method": "r²SCAN", "program": "dft", "energy_above_hull_meV_per_atom": 94, "magnetic_order": "none"}, "notes_on_the_results": {"notes": ["The free electrons' plasma energy is 5.92 eV (6.1 across c and 5.5 along c). The plasmon is given for light polarised across c, where the crystal conducts best. That polarisation's ε₁ first rises through zero at 6.05 eV, but with an ε₂ of 3.2 that is too damped to count as a plasmon. With such a loss a zero counts only if its width is under a fifth of its energy, and this one's width is more than that energy. The lowest zero that is sharp, or has little loss, is the plasmon at 9.93 eV.", "Up to 8 eV, the mean ε₂ of the transitions between bands has local peaks of 41 at 0.8 eV and 4.1 at 4.8 eV. For light polarised across c, the ε₂ of the transitions between bands is already over 1 at 0.3 eV, the lowest energy that is looked at, so no onset is given. A clear window, in which it stays under 1 just above the plasmon, is looked for only where the plasmon lies under 5 eV.", "At 633 nm, by axis, ε is −12 + 17i across c and −2.5 + 8.5i along c. Depending on the polarisation, it reflects 68% across c and 47% along c, a contrast of 21 points.", "Between 0.5 and 5 eV, a small sphere of it in water absorbs with its most prominent peak at 3.41 eV, where its cross-section for each volume is 136 μm² per μm³ and ε is −3.4 + 2.4i for the polarisation that absorbs most. The sphere's plasmon needs ε₁ near −3.5 and a small ε₂.", "From 3.76 eV to 5.19 eV, ε₁ is negative for one polarisation and positive for another, and that is the widest of several such stretches. But to count as hyperbolic it has to be larger in size than ε₂ in both, and no such range is 0.05 eV wide. Within that stretch it comes nearest at 4.39 eV, where ε is −0.56 + 3.5i across c and 0.67 + 4.4i along c."]}, "run_times": {"this_property": ["r²SCAN single point with independent-particle optics (9 atoms, 7×7×7 k-mesh, 138 bands, k·p interpolation between the k-points): 2.1 min on 4 vCPUs (Intel Xeon)."]}}